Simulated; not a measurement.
{"formula": "Ba3Al2S6", "space_group": "C2/c", "property": "surface energy and band edges", "of": {"face": "(1 1 -1)", "termination": "BaS, with S at 0.94 Å beneath it as cut"}, "method": {"name": "r²SCAN+rVV10 on a slab, with HSE06 for the band edges that are marked so", "program": "dft", "known_error": "In our tests on ten faces, ionisation energies were on average 0.4 eV off in HSE06 and 0.8 in r²SCAN, and up to 1.1 and 1.7 too low (MgO), and seven faces' affinities 0.3 and 0.4 eV off on average, and up to 0.9 and 1.2; the surface energy is untested."}, "notes": ["The cut breaks 14.1 Ba–S (3.11 to 3.42 Å) bonds per nm², for the two new faces together.", "The slab is bare and stoichiometric. A learned potential (PET-OMat) chose its cut and starting positions, from which r²SCAN+rVV10 relaxed it, with its middle held. A reconstruction may have been missed.", "The remaining notes are on the crystal's structure and ground state.", "The gap in r²SCAN+rVV10 is typically 20 to 30% too narrow, by our tests."], "values": {"surface_energy_J_per_m2": 0.5, "ionisation_energy_eV": 5.16, "electron_affinity_eV": 1.78, "ionisation_energy_hse06_eV": 5.53, "electron_affinity_hse06_eV": 1.5, "gap_at_face_eV": 3.38, "tensile_surface_stress_averaged_over_directions_N_per_m": 0.2, "outer_atoms_move_out_from_slab_middle_A": {"S": 0.04, "Ba": -0.63}}, "structure": {"cell": {"a": 9.053, "b": 14.452, "c": 8.983, "beta": 91.94}, "sites": [["Ba", "4e", 0, 0.0358, 0.25], ["Ba", "8f", 0.0987, 0.3627, 0.01], ["Al", "8f", 0.1831, 0.1652, 0.5672], ["S", "8f", 0.0587, 0.1433, 0.9565], ["S", "8f", 0.1833, 0.4503, 0.3366], ["S", "8f", 0.2273, 0.3069, 0.6675]], "relaxed_in": "r²SCAN+rVV10", "starting_structure": "a guess, made by putting other elements into another crystal's structure, and relaxing or resizing it with learned potentials", "slab": {"atoms": 66, "thickness_A": 17.7, "surface_cell": {"a": 8.53, "b": 12.27, "gamma": 108.4}}}, "ground_state": {"method": "r²SCAN+rVV10", "program": "dft", "energy_above_hull_meV_per_atom": 3, "magnetic_order": "none"}, "run_times": {"this_property": ["The learned potential PET-OMat, first guess at the structure, which DFT may not use (22 atoms): 8 s on 4 vCPUs (AMD EPYC).", "The learned potential PET-OMat, screening and relaxations of candidate slabs, 3 runs (at most 128 atoms): from 50 s (1 face) to 6.1 min (16 faces) on 16 vCPUs, summing to 8.6 min.", "r²SCAN+rVV10 relaxation in a fixed cell, 6 runs (4 k-points, cell with vacuum): from 21 s (44 atoms, 4 steps) to 42 s (66 atoms, 5 steps) on 16 vCPUs (AMD EPYC), summing to 3.1 min.", "r²SCAN+rVV10 single point, 12 runs: from 7 s (22 atoms, 3×3×3 k-mesh) to 40 s (66 atoms, 9 k-points, cell with vacuum) on 16 vCPUs, summing to 3.8 min.", "r²SCAN+rVV10 single point with band energies, 3 runs (66 atoms, cell with vacuum): from 70 s (6 k-points, bands at 17 k-points) to 85 s (9 k-points, bands at 17 k-points) on 16 vCPUs (AMD EPYC), summing to 3.9 min.", "r²SCAN+rVV10 single point with band energies, 2 runs (22 atoms, bands at 1 k-point): 40 s (12 k-points) and 44 s (18 k-points) on 4 vCPUs (Intel Xeon).", "HSE06 single point with band energies (22 atoms, 12 k-points, bands at 3 k-points): 26 s on 16 vCPUs (AMD EPYC).", "HSE06 single point, 3 runs (44 atoms, cell with vacuum): from 37 s (2 k-points) to 67 s (4 k-points) on 16 vCPUs (AMD EPYC), summing to 2.7 min.", "Together these used 6.1 vCPU-hours.", "These runs were for 3 cuts of its faces together."]}}